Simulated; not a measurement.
{"formula": "CsOH·3H2O", "space_group": "P2_1/c", "property": "point defect", "of": {"defect": "interstitial Cs"}, "method": {"name": "HSE06 supercell at one k-point, with the atoms held where r²SCAN+rVV10 left them after a search in PBEsol, and corrected for its size", "program": "VASP 6.6.1, with our DFT code for the band gap and the permittivities, and pydefect 0.10.1 for the correction"}, "notes": ["Charges from +1 to −1 were calculated, in a supercell of 96 atoms whose images lie 10.4 Å apart. There, at one mean-value k-point, away from Γ, VASP relaxed six defect structures with PBEsol, and then, with r²SCAN+rVV10, the best at each charge that the defect held. A relaxation stops, often at its first step in the second functional, once it is predicted to gain under 4 meV more in the first or 8 meV in the second, and that gain is counted. One that runs out of steps may have up to 50 meV left. The size correction (after Kumagai and Oba) uses a static permittivity of 6.7 to 7.7 by axis.", "Only its likeliest places were calculated, so a lower one may have been missed. Only the nearest neighbours are listed, so longer bonds may be left out.", "The remaining notes are on the crystal's structure and ground state.", "The gap in r²SCAN+rVV10 is typically 20 to 30% too narrow, by our tests."], "caution": "Some of these results are doubtful; see the notes after them.", "structure": {"cell": {"a": 8.597, "b": 5.923, "c": 12.125, "beta": 127.78}, "sites": [["Cs", "4e", 0.1822, 0.1578, 0.2428], ["O", "4e", 0.002, 0.7067, 0.0973], ["O", "4e", 0.2696, 0.6281, 0.4361], ["O", "4e", 0.3042, 0.5345, 0.111], ["O", "4e", 0.4957, 0.1831, 0.1369], ["H", "4e", 0.1129, 0.1207, 0.4807], ["H", "4e", 0.1152, 0.6448, 0.1048], ["H", "4e", 0.3013, 0.6491, 0.0518], ["H", "4e", 0.3419, 0.5129, 0.5102], ["H", "4e", 0.3532, 0.6577, 0.4073], ["H", "4e", 0.4294, 0.6295, 0.263], ["H", "4e", 0.4235, 0.1724, 0.6268]], "relaxed_in": "r²SCAN+rVV10", "starting_structure": "a measured one from the Crystallography Open Database"}, "values": {"host_band_gap_eV": 6.51, "stable_charges": [1, 0], "transition_levels": [{"charges": "+1/0", "above_valence_band_eV": 6.39, "below_conduction_band_eV": 0.12, "kind": "shallow donor"}]}, "ground_state": {"method": "r²SCAN+rVV10", "program": "our DFT code", "energy_above_hull_meV_per_atom": 0, "magnetic_order": "none"}, "notes_on_the_results": {"notes": ["VASP then ran HSE06 on two of the defect's structures and on the perfect cell, with the atoms held. Those are the states that were stable in r²SCAN or might become so, and the hybrid hasn't tested any other charge. The valence-band top is the perfect cell's highest level, moved by r²SCAN's step from its k-point to the true top, and the gap of 6.5 eV is HSE06's by our DFT code.", "As the Fermi level rises through the gap, the defect's charge goes from +1 to 0. (+1/0) is shallow: no deeper state of its electron was found, and a hydrogen-like model with a calculated band mass of 0.46 free-electron masses binds it by roughly 0.12 eV. No negative state was found to be stable in the gap.", "Counting from the valence-band top, the study from r²SCAN+rVV10's energies, in the same gap, has (+1/0) shallow, about 0.12 eV from the conduction-band bottom by a hydrogen-like model.", "At a charge of +1, it has 12 H at 2.72 to 3.65 Å, 5 O at 2.88 to 3.24 Å and 2 Cs at 3.41 to 3.70 Å, and one O atom has moved 1.4 Å away from it.", "In HSE06 some of the charge is in a band at a charge of 0, so that state is left out.", "These further numbers aren't settled. A state at a charge of 0 isn't counted, since some of the charge is in a band. If it is counted, then by HSE06's own states, at +1 and 0, (+1/0) lies 0.43 eV inside the conduction band. The energy of so spread an electron depends on the cell. At its one k-point, the perfect crystal's lowest empty level lies 0.55 eV above the conduction-band bottom, and the electron gains up to 0.13 eV by exchange with itself.", "A shallow level's depth isn't the hybrid's own, since the model takes its mass and permittivity from the study in r²SCAN. HSE06 often makes so wide a gap too narrow, by a few tenths of an eV or, in the widest, by over 2 eV, so levels may lie further from one edge or both than is given, and one just inside the true gap may be missed.", "The remaining notes are on the crystal's structure and ground state.", "Its volume ends 6% smaller than in the measured structure from which it began. The calculation leaves out thermal and zero-point expansion."], "on_the_method": {"known_error": "This sort of defect wasn't checked systematically, but donors' levels deeper than 0.1 eV were 0.3 eV from measured ones on average, and anion vacancies' 0.5 eV."}}, "run_times": {"this_property": ["Our DFT code, r²SCAN single point, 2 runs (48 atoms): 7 s (24 k-points) and 13 s (80 k-points) on 16 vCPUs (AMD EPYC).", "Our DFT code, r²SCAN single point with band energies, 2 runs (48 atoms, 24 k-points): 8 s (bands at 21 k-points) and 16 s (bands at 72 k-points) on 16 vCPUs (AMD EPYC).", "Our DFT code, HSE06 single point with band energies (48 atoms, 12 k-points, bands at 2 k-points): 1.9 min on 16 vCPUs (AMD EPYC).", "Our DFT code, r²SCAN single point with band energies (48 atoms, 48 k-points, bands at 4 k-points): 9 s on 16 vCPUs (AMD EPYC).", "Our DFT code, r²SCAN DFPT Γ-point phonons, permittivity and Born charges with their ground state (48 atoms, 24 k-points, further k-points of its own for the field's response): 74 s on 16 vCPUs (AMD EPYC).", "pydefect, finite-size charge corrections, 7 runs: 2 to 3 s each on 4 vCPUs, summing to 18 s.", "Its runs, timed or not, include those on the perfect crystal, and the semilocal search for the defect's structures."]}}